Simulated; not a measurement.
{"formula": "GdSiO", "space_group": "R-3m", "property": "relaxed structure and formation energy", "method": {"name": "r²SCAN", "program": "dft", "known_error": "On oxides and halides in our tests, it missed measured formation enthalpies by 0.07 eV per atom and volumes by 1% on average. Its competing phases and elements may have used any of our builds. Put on one zero, their energies agreed within 0.13 meV per atom in nine of ten, but about one magnetic run in fifty ended in another state."}, "notes": ["A learned potential took the relaxation's first steps, and DFT finished it. No distortion of lower symmetry was looked for, except any that an order of spins or orbitals brings, so the crystal may be unstable against one.", "The hull is built from a list of measured and predicted phases of these elements, in the same method. Most of those were relaxed by a learned potential and then loosely by DFT, which in a few left the potential's cell as it was.", "The formation energy is relative to ferromagnetic hcp Gd, diamond Si and O₂ molecules.", "Our list of phases has no other structure of this formula, so none was compared.", "Its gap is called direct or indirect in the zone of the magnetic cell, which is twice as large as the crystal's primitive cell and folds its bands.", "r²SCAN can choose the wrong magnetic order, or give one to a crystal that really has none."], "values": {"formation_energy_eV_per_atom": -2.295, "energy_above_hull_meV_per_atom": 0, "cohesive_energy_eV_per_atom": 6.14, "band_gap_eV": 0.74, "gap_is_direct": false, "least_direct_gap_eV": 0.92, "density_g_per_cm3": 6.25, "volume_Å3_per_atom": 17.82, "magnetic_order": "antiferromagnetic", "kind_of_order_is_decided_in_this_method": true, "net_moment_μB_per_formula_unit": 0.0, "dimensions_of_bonding": 3, "is_polar": false, "nearest_neighbours_Å": {"Gd–O": 2.28, "Si–Si": 2.41}, "neighbours": {"Gd": "4 O (3 at 2.28 and 1 at 2.35 Å), 4 Si (3 at 3.17 and 1 at 3.24 Å) and 3 Gd at 3.67 Å", "Si": "3 Si at 2.41 Å and 4 Gd (3 at 3.17 and 1 at 3.24 Å)", "O": "4 Gd (3 at 2.28 and 1 at 2.35 Å) [OGd₄ tetrahedron, angles 105 to 114°]"}, "lowest_mixture_of_other_formulas": [{"formula": "Gd10Si17", "space_group": "Imm2", "share_of_atoms": 0.459, "formation_energy_eV_per_atom": -0.691, "structure_is_by_analogy": true}, {"formula": "Gd2SiO5", "space_group": "P2_1/c", "share_of_atoms": 0.354, "formation_energy_eV_per_atom": -3.57, "structure_is_from": "the Materials Project"}, {"formula": "Gd2O3", "space_group": "Ia-3", "share_of_atoms": 0.187, "formation_energy_eV_per_atom": -3.722, "structure_is_from": "the Materials Project"}], "energy_above_that_mixture_meV_per_atom": -19}, "structure": {"cell": {"a": 3.823, "c": 25.344}, "sites": [["Gd", "6c", 0, 0, 0.2244], ["Si", "6c", 0, 0, 0.3523], ["O", "6c", 0, 0, 0.1316]], "relaxed_in": "r²SCAN", "before_relaxation": {"source": "a guess, made by putting other elements into another crystal's structure, and relaxing or resizing it with learned potentials", "space_group": "R-3m", "cell": {"a": 3.825, "c": 25.194}, "sites": [["Gd", "6c", 0, 0, 0.2247], ["Si", "6c", 0, 0, 0.3519], ["O", "6c", 0, 0, 0.1314]]}}, "notes_on_the_results": {"notes": ["Through its 4 O, Gd shares edges with 3 Gd, and corners with 6 Gd (Gd–O–Gd 114°). That count leaves out Si.", "The relaxed crystal is itself among the listed phases, one built by analogy with a form of DySiO.", "At its size, the gap in r²SCAN is typically 20 to 40% too narrow, by our tests, and can be under half the real one."]}, "run_times": {"relaxation_and_ground_state": ["The learned potential PET-OMat, first guess at the structure, which DFT may not use (6 atoms): 9 s on 4 vCPUs (AMD EPYC).", "r²SCAN single point, 8 runs (spin-polarised): from 6 s (6 atoms, 100 k-points) to 13 s (6 atoms, 242 k-points, light settings) on 4 vCPUs (AMD EPYC), summing to 83 s.", "r²SCAN single point, 5 runs (12 atoms, spin-polarised): from 6 s (128 k-points, light settings) to 8 s (216 k-points) on 16 vCPUs (AMD EPYC), summing to 36 s.", "r²SCAN relaxation (6 atoms, 242 k-points, spin-polarised, 6 steps): 12 s on 4 vCPUs (AMD EPYC).", "r²SCAN single point with band energies, 2 runs (12 atoms, 216 k-points, spin-polarised): 11 s (bands at 25 k-points) and 24 s (bands at 181 k-points) on 16 vCPUs (AMD EPYC).", "Together these used 26 vCPU-minutes."]}}